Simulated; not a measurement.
{"formula": "Ca3MnBr2Cl6", "space_group": "C2/m", "property": "band gap", "method": {"name": "HSE06, without phonons or spin–orbit coupling", "program": "dft"}, "notes": ["The least direct gap is taken within one spin.", "Excitations within a partly filled d shell can absorb light far below this gap.", "Coordinates of k are in the reciprocal axes of the conventional cell.", "The remaining notes are on the crystal's structure and ground state.", "r²SCAN+U+rVV10 can choose the wrong magnetic order, or give one to a crystal that really has none."], "caution": "The crystal's structure or ground state is in some doubt; see the notes after the results.", "values": {"band_gap_eV": 5.32, "gap_type": "between opposite spins", "valence_top_at": "zone-boundary point k = (0, 0, 0.5)", "conduction_bottom_at": "Γ", "least_direct_gap_eV": 5.43, "least_direct_gap_at": "Γ", "sizes_of_the_largest_moments_within_atomic_spheres_μB": {"Mn": 4.51}}, "structure": {"cell": {"a": 13.657, "b": 7.864, "c": 6.107, "beta": 92.87}, "sites": [["Ca", "2a", 0, 0, 0], ["Ca", "4f", 0.25, 0.25, 0.5], ["Mn", "2d", 0, 0.5, 0.5], ["Br", "4i", 0.1809, 0, 0.7897], ["Cl", "4i", 0.3399, 0, 0.2766], ["Cl", "8j", 0.0738, 0.2603, 0.2653]], "relaxed_in": "r²SCAN+U+rVV10 (U = 1.7 eV on Mn)", "starting_structure": "a calculated one from the Alexandria database"}, "ground_state": {"method": "r²SCAN+U+rVV10", "program": "dft", "energy_above_hull_meV_per_atom": 48, "band_gap_eV": 4.46, "magnetic_order": "ferromagnetic", "kind_of_order_is_decided_in_this_method": false}, "notes_on_the_results": {"notes": ["The valence top is in the majority spin, and the conduction bottom in the other.", "The remaining notes are on the crystal's structure and ground state.", "The magnetic order is undecided, since the lowest states are too close to rank with confidence."], "on_the_method": {"known_error": "We have no test on such salts of divalent manganese, and in our tests on ten ionic halides without moments, to which it gave 4 to 6 eV, HSE06 was 1.1 to 2.6 eV narrower than the measured band gap."}}, "run_times": {"this_property": ["HSE06 single point with band energies (12 atoms, 18 k-points, bands at 4 k-points, spin-polarised): 47 s on 16 vCPUs (Intel Xeon)."]}}